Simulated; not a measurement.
{"formula": "Co2MnAl", "space_group": "Fm-3m", "property": "lattice thermal conductivity", "of": {"temperature_K": 300}, "method": {"name": "the phonons' Boltzmann equation with three-phonon, four-phonon and isotope scattering but none by electrons or spins, and wave-like tunnelling between branches, on forces from r²SCAN", "program": "The DFT code, phono3py 4.13 and FourPhonon 1.3, with our own scripts for the force constants", "known_error": "In our test on six metals, against the lattice's part in published calculations that have the electrons' scattering, three came within 15% and three were about 2 to 4 times too high, and four carbides and nitrides that we checked for their high values were 4 to 9 times too high."}, "notes": ["The crystal is taken as perfectly ordered, and any mixing of its elements on one kind of site, as in a solid solution, would usually lower the conductivity, and greatly if their masses differ widely.", "The conductivity is a mean over directions, for the perfect lattice as it is at 0 K, whether or not that survives to this temperature.", "The force constants were fitted to the forces in 72 randomly displaced supercells, without the long-range forces of Born charges, which need a gap.", "The forces are those of its ferromagnetic order at 0 K. Heat that the spins carry is left out, and so is their scattering of phonons.", "In r²SCAN the crystal has no gap, or one of under 0.1 eV. Heat that electrons carry, which is most of a good metal's, is left out, and so is their scattering of phonons. In our test, InAs, InSb and black phosphorus, whose calculated gaps are under 0.1 eV, came within 13% of their measured conductivities. Cu, TiC and θ-TaN came within 15% of the lattice's part in published calculations that have that scattering, but W was 4 times as high. Al was about 2 to 3.5 times as high as published even without it.", "The strongest bonds set the cubic forces' share, which says little of a loosely held atom.", "The carriers' medians are weighted by the heat that each mode carries, and that of the free path needn't be the product of the other two. These medians follow whichever modes still carry the heat, so more scattering can raise them.", "Branches are counted from the lowest at each wavevector.", "The phonons' mesh has 3,375 wavevectors, and a listed mode's share of the heat is that of all its equivalent wavevectors together. The modes nearest Γ also stand for the longer waves that the mesh misses, so their shares, and those of the lowest frequencies, depend on the mesh.", "Tunnelling between branches is in the conductivity, and is left out of the shares of the heat and of the medians. Tunnelling isn't calculated again for any figure in grains, with one isotope or without four-phonon scattering.", "The grains' walls are taken to scatter every phonon.", "The heat capacity and the diffusivity too are the vibrations' alone.", "The supercells' electrons are smeared by 0.2 eV, which weakens any anomaly that comes from the Fermi surface.", "Wavevectors q are in the reciprocal axes of the conventional cell.", "The remaining notes are on the crystal's structure and ground state.", "r²SCAN can give a metal moments that are too large, or that the real one lacks, and can choose the wrong order."], "values": {"conductivity_W_per_m_K": 49, "isotopically_pure_conductivity_W_per_m_K": 49, "conductivity_in_100_nm_grains_W_per_m_K": 30, "lattice_thermal_diffusivity_mm2_per_s": 15, "isochoric_heat_capacity_MJ_per_m3_K": 3.21, "heat_carriers": {"median_free_path_nm": 51, "median_speed_km_per_s": 3.5, "median_lifetime_ps": 14, "percent_of_heat_capacity_that_carries_half_the_heat": 5.1}, "frequency_below_which_heat_is_carried_cm-1": {"50%": 144, "90%": 225}, "percent_of_heat_by_frequency_cm-1": {"0 to 50": 13, "50 to 100": 18, "100 to 150": 21, "150 to 200": 24, "200 to 250": 18, "250 to 300": 7}, "percent_of_heat_by_branch": {"1": 29, "2": 19, "3": 27, "4": 8, "5": 7, "6": 3, "7 to 12": 7}, "modes_that_carry_the_most_heat": [{"branch": 3, "at": "q = (2/15, 0, 0)", "equivalent_wavevectors": 6, "frequency_cm-1": 49, "speed_km_per_s": 6.1, "lifetime_ps": 210, "percent_of_heat": 4.5}, {"branch": 3, "at": "q = (1/15, 1/15, 1/15)", "equivalent_wavevectors": 8, "frequency_cm-1": 51, "speed_km_per_s": 7.4, "lifetime_ps": 50, "percent_of_heat": 2.2}, {"branch": 2, "at": "q = (1/15, 1/15, 1/15)", "equivalent_wavevectors": 8, "frequency_cm-1": 25, "speed_km_per_s": 3.7, "lifetime_ps": 180, "percent_of_heat": 2.0}, {"branch": 1, "at": "q = (1/15, 1/15, 1/15)", "equivalent_wavevectors": 8, "frequency_cm-1": 25, "speed_km_per_s": 3.7, "lifetime_ps": 180, "percent_of_heat": 2.0}, {"branch": 3, "at": "q = (1/5, 1/15, 1/15)", "equivalent_wavevectors": 24, "frequency_cm-1": 90, "speed_km_per_s": 6.8, "lifetime_ps": 23, "percent_of_heat": 1.8}, {"branch": 1, "at": "q = (1/5, 1/15, 1/15)", "equivalent_wavevectors": 24, "frequency_cm-1": 50, "speed_km_per_s": 4.4, "lifetime_ps": 52, "percent_of_heat": 1.6}, {"branch": 3, "at": "q = (4/15, 2/15, 0)", "equivalent_wavevectors": 24, "frequency_cm-1": 118, "speed_km_per_s": 6.3, "lifetime_ps": 21, "percent_of_heat": 1.3}, {"branch": 2, "at": "q = (1/5, 1/15, 1/15)", "equivalent_wavevectors": 24, "frequency_cm-1": 58, "speed_km_per_s": 4.6, "lifetime_ps": 32, "percent_of_heat": 1.2}], "heat_capacity_weighted_anharmonic_linewidth_percent_of_frequency": 0.33, "cubic_forces_at_classical_thermal_displacements_percent_of_harmonic": 12, "four_phonon_percent_of_heat_carrying_phonons_scattering": 6, "tunnelling_percent_of_conductivity": 1}, "structure": {"cell": {"a": 5.661}, "sites": [["Co", "8c", 0.25, 0.25, 0.25], ["Mn", "4a", 0, 0, 0], ["Al", "4b", 0.5, 0.5, 0.5]], "relaxed_in": "r²SCAN", "starting_structure": "a calculated one from the Materials Project"}, "ground_state": {"method": "r²SCAN", "program": "dft", "energy_above_hull_meV_per_atom": 0, "magnetic_order": "ferromagnetic"}, "notes_on_the_results": {"notes": ["The conductivity would be 9% higher without four-phonon scattering, and 4% lower in the relaxation-time approximation.", "Our own correction for the longest sound waves, which phono3py's mesh samples poorly, gives 6% of the conductivity.", "A separate calculation of its harmonic spectrum, by frozen waves, found no imaginary mode at its own wavevectors."]}, "run_times": {"this_property": ["Drawing of randomly displaced supercells: 1 s on 4 vCPUs (Intel Xeon).", "r²SCAN single point, 76 runs (spin-polarised): from 28 s (16 atoms, 100 k-points) to 6.3 min (32 atoms, 120 k-points) on 16 vCPUs, summing to 2.5 h.", "phono3py and FourPhonon, phonon Boltzmann transport with three-phonon scattering and randomly sampled four-phonon processes, after a fit of force constants to given forces (4 atoms, 3,375 three-phonon q-points): 95 s on 16 vCPUs (Intel Xeon).", "Together these used 41 vCPU-hours."]}}